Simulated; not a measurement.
{"material": "ReGa3", "space_group": "P4_2/mnm (136)", "method": "Plane-wave PAW DFT in our DFT code, on a perfect, fully ordered crystal, which may really be disordered, or stable only at another pressure or temperature. The main method, r²SCAN, relaxed it at 0 K within its space group, and searched its primitive cell for a lower electronic or magnetic state. Its Fermi surface is in r²SCAN, PBEsol, LAK (the meta-GGA of Lebeda, Aschebrock and Kümmel), HSE06 and r²SCAN with spin–orbit coupling, all from that structure and any moments, with no further search. Spin–orbit coupling is left out unless it's named. The interpolated bands were cut into sheets at a row of energies, for a thermal mean at 295 K, and Chambers's formula was summed over the electrons' semiclassical orbits on them, without magnetic breakdown. Except in any section on phonons, the scattering isn't calculated. Every state is assumed to have either the same mean free path λ or the same relaxation time, whose size then cancels from the weak-field Hall coefficient.", "definitions": "The Hall tensor R is that of E = (R B) × J, and is negative for electrons. Its mean is a third of its trace. The Hall density is 1/|eR|, from that mean, and counts the carriers only for a single round pocket. ρλ is the resistivity times an equal path, and its mean is that of the mean conductivity. The Hall mobility is the size of the mean R over the mean resistivity, so in an anisotropic metal it mixes directions. It's left out where the anisotropy is extreme, or puts it above the mobility for every choice of axes. The ballistic conductance is per area of the named plane. x lies along a, y in the plane of a and b, and z at right angles to both.", "tests": "Our tests, as shares of a Hall tensor's largest component (or of 0.5e-10 m³/C, if that is more), for assumed scattering: in the main method, finer meshes and sheets moved about 4,000 metals' tensors at 0 K by a median 0.3%, about one in 100 by over 10%, and the worst by 56%. Our own sum over the triangles stands in for the orbits where the usual sheets failed, where ρλ differs over tenfold between directions, or where the tensors at 0 and 295 K lie very far apart. In PBEsol, VASP with BoltzTraP2 repeated 131 cells of up to 8 atoms within a median 2.5% for equal paths and 5% for equal times, though a tenth were over about 20% off, and the worst 73%. The finer settings moved the mean transverse magnetoresistance at 100 T nm by a median 0.3% of itself and up to 20%, where it's over 0.001%. HSE06's k-mesh is twice as coarse as the others', and neither it nor the phonons' meshes were tested.", "lab_check": "Our Hall coefficients missed their lab check, which was fixed beforehand for equal paths. In 15 nonmagnetic compounds at room temperature, two of them silicides and none an aluminide, the main method's differed from the measured ones by a median 59%, with one sign wrong, and 5 of 14 elements' signs were wrong too. For equal times the compounds' differed by 57%, with no sign wrong. With the phonons' own scattering they differed by 39%, with no sign wrong, in the 14 that gave a value. Most of the measurements are of films or were read off figures, and three doubtful ones were left out. Other studies of three of our worst misses, which we looked for only afterwards, differ from those used by up to tenfold and lie nearer to ours, so these figures may overstate our errors up to twofold.", "series": ["Crystals in P4_2/mnm with 4+8 Ga and 4 X in the primitive cell: Hall coefficients"], "doubts": ["Some of these results are doubtful; see the notes after them."], "with_the_phonons'_scattering": "Its phonons weren't calculated, so its stability is unchecked too.", "Hall_coefficient_at_295_K_for_assumed_scattering_1e-10_m3_C": {"r²SCAN": {"equal_mean_free_paths": {"field along a": 5.82, "field along c": -21.6, "mean": -3.31}, "equal_relaxation_times": {"field along a": 4.29, "field along c": -24.2, "mean": -5.22}}, "PBEsol": {"equal_mean_free_paths": {"field along a": 5.3, "field along c": -20.9, "mean": -3.43}, "equal_relaxation_times": {"field along a": 7.33, "field along c": -20.4, "mean": -1.9}}, "LAK": {"equal_mean_free_paths": {"field along a": 6.37, "field along c": -23.0, "mean": -3.42}, "equal_relaxation_times": {"field along a": 2.27, "field along c": -25.3, "mean": -6.91}}, "HSE06": {"equal_mean_free_paths": {"field along a": 4.6, "field along c": -24.7, "mean": -5.15}, "equal_relaxation_times": {"field along a": 2.98, "field along c": -28.7, "mean": -7.58}}, "r²SCAN with spin–orbit coupling": {"equal_mean_free_paths": {"field along a": 8.36, "field along c": -31.7, "mean": -4.98}, "equal_relaxation_times": {"field along a": 9.74, "field along c": -38.1, "mean": -6.22}}}, "its_mean_for_equal_paths": {"sign": "All 5 methods with a value have it negative, though they share that assumption.", "range_across_methods_1e-10_m3_C": 1.84, "as_percent_of_their_mean_size": 45.0}, "from_that_mean": {"r²SCAN": {"sign": "as of electrons", "Hall_density_1e22_per_cm3": 1.88, "Hall_density_per_atom": 0.347, "Hall_mobility_for_each_nm_of_path_cm2_V_s": 1.05}, "PBEsol": {"sign": "as of electrons", "Hall_density_1e22_per_cm3": 1.82, "Hall_density_per_atom": 0.334, "Hall_mobility_for_each_nm_of_path_cm2_V_s": 1.1}, "LAK": {"sign": "as of electrons", "Hall_density_1e22_per_cm3": 1.83, "Hall_density_per_atom": 0.336, "Hall_mobility_for_each_nm_of_path_cm2_V_s": 1.08}, "HSE06": {"sign": "as of electrons", "Hall_density_1e22_per_cm3": 1.21, "Hall_density_per_atom": 0.223, "Hall_mobility_for_each_nm_of_path_cm2_V_s": 1.58}, "r²SCAN with spin–orbit coupling": {"sign": "as of electrons", "Hall_density_1e22_per_cm3": 1.25, "Hall_density_per_atom": 0.231, "Hall_mobility_for_each_nm_of_path_cm2_V_s": 1.23}}, "by_band_in_r²SCAN_for_equal_paths": {"about": "The bands near the Fermi level, upwards in energy, but for those with next to no part. Two that a screw axis sticks together on a face of the zone count as one.", "bands": [{"percent_of_the_conductivity": 43.2, "part_of_the_mean_Hall_coefficient_1e-10_m3_C": 9.09}, {"percent_of_the_conductivity": 56.8, "part_of_the_mean_Hall_coefficient_1e-10_m3_C": -12.4}]}, "magnetoresistance": {"about": "The rise of the resistivity in a field, in % and to no finer than 0.001, for equal paths. It depends only on the field times the path. A mean is over fields and currents along x, y and z. These values have no lab check.", "transverse_mean": {"r²SCAN": {"100 T nm": 2.1, "1000 T nm": 52.0}, "PBEsol": {"100 T nm": 2.4, "1000 T nm": 60.0}, "LAK": {"100 T nm": 1.7, "1000 T nm": 44.0}, "HSE06": {"100 T nm": 1.8, "1000 T nm": 49.0}, "r²SCAN with spin–orbit coupling": {"100 T nm": 2.0, "1000 T nm": 58.0}}, "longitudinal_mean": {"r²SCAN": {"100 T nm": 1.0, "1000 T nm": 22.0}, "PBEsol": {"100 T nm": 1.2, "1000 T nm": 20.0}, "LAK": {"100 T nm": 0.88, "1000 T nm": 24.0}, "HSE06": {"100 T nm": 0.98, "1000 T nm": 24.0}, "r²SCAN with spin–orbit coupling": {"100 T nm": 0.57, "1000 T nm": 14.0}}, "in_r²SCAN_at_100_T_nm": {"field along x": {"current along x": 1.1, "current along y": 1.9, "current along z": 2.0}, "field along y": {"current along x": 1.9, "current along y": 1.1, "current along z": 2.0}, "field along z": {"current along x": 2.3, "current along y": 2.3, "current along z": 0.97}}}, "Fermi_surface": {"r²SCAN": {"rho_lambda_1e-16_ohm_m2": {"along a": 32.0, "along c": 30.7, "mean": 31.5}, "mean_speed_1e5_m_s": 2.4, "ballistic_conductance_1e15_S_m2": {"(001)": 0.238, "(100)": 0.24, "(110)": 0.225, "(101)": 0.24, "(111)": 0.239}}, "PBEsol": {"rho_lambda_1e-16_ohm_m2": {"along a": 30.8, "along c": 32.5, "mean": 31.3}, "mean_speed_1e5_m_s": 2.26, "ballistic_conductance_1e15_S_m2": {"(001)": 0.226, "(100)": 0.243, "(110)": 0.232, "(101)": 0.241, "(111)": 0.242}}, "LAK": {"rho_lambda_1e-16_ohm_m2": {"along a": 33.0, "along c": 28.9, "mean": 31.5}, "mean_speed_1e5_m_s": 2.5, "ballistic_conductance_1e15_S_m2": {"(001)": 0.25, "(100)": 0.239, "(110)": 0.217, "(101)": 0.241, "(111)": 0.238}}, "HSE06": {"rho_lambda_1e-16_ohm_m2": {"along a": 34.8, "along c": 29.0, "mean": 32.7}, "mean_speed_1e5_m_s": 2.72, "ballistic_conductance_1e15_S_m2": {"(001)": 0.244, "(100)": 0.227, "(110)": 0.208, "(101)": 0.234, "(111)": 0.229}}, "r²SCAN with spin–orbit coupling": {"rho_lambda_1e-16_ohm_m2": {"along a": 40.3, "along c": 40.6, "mean": 40.4}, "mean_speed_1e5_m_s": 2.13, "ballistic_conductance_1e15_S_m2": {"(001)": 0.178, "(100)": 0.188, "(110)": 0.175, "(101)": 0.189, "(111)": 0.188}}}, "at_0_K": {"Hall_coefficient_1e-10_m3_C": {"r²SCAN": {"equal_mean_free_paths": {"field along a": 6.07, "field along c": -19.1, "mean": -2.32}, "equal_relaxation_times": {"field along a": 1.48, "field along c": -26.3, "mean": -7.77}}, "r²SCAN with spin–orbit coupling": {"equal_mean_free_paths": {"field along a": 6.55, "field along c": -29.0, "mean": -5.3}, "equal_relaxation_times": {"field along a": 9.72, "field along c": -42.9, "mean": -7.8}}}, "largest_change_of_a_component_with_finer_meshes_and_sheets_in_r²SCAN": {"equal_mean_free_paths": {"1e-10_m3_C": 0.021, "percent_of_the_largest_component": 0.1}, "equal_relaxation_times": {"1e-10_m3_C": 0.048, "percent_of_the_largest_component": 0.2}}}, "copper_calculated_likewise": {"Hall_coefficient_at_295_K_1e-10_m3_C": {"with_the_phonons'_scattering": {"r²SCAN": -0.399, "PBEsol": -0.389, "RPBE": -0.477}, "equal_mean_free_paths": {"r²SCAN": -0.357, "PBEsol": -0.358, "LAK": -0.35, "HSE06": -0.375}, "equal_relaxation_times": {"r²SCAN": -0.452, "PBEsol": -0.453, "LAK": -0.444, "HSE06": -0.472}}, "transverse_magnetoresistance_at_100_T_nm_percent": {"r²SCAN": 0.027, "PBEsol": 0.027, "LAK": 0.027, "HSE06": 0.028}}, "structure_in_r²SCAN": {"conventional_cell": {"lengths_A": [6.4677, 6.4677, 7.0359], "angles_deg": [90.0, 90.0, 90.0]}, "primitive_vectors_A": [[6.4677, 0.0, 0.0], [0.0, 6.4677, 0.0], [0.0, 0.0, 7.0359]], "fractional_sites": [["Re", 0.1434, 0.1434, 0.0], ["Re", 0.8566, 0.8566, 0.0], ["Re", 0.3566, 0.6434, 0.5], ["Re", 0.6434, 0.3566, 0.5], ["Ga", 0.0, 0.5, 0.0], ["Ga", 0.0, 0.5, 0.5], ["Ga", 0.5, 0.0, 0.5], ["Ga", 0.5, 0.0, 0.0], ["Ga", 0.3335, 0.3335, 0.2561], ["Ga", 0.6665, 0.6665, 0.2561], ["Ga", 0.1665, 0.8335, 0.7561], ["Ga", 0.8335, 0.1665, 0.7561], ["Ga", 0.1665, 0.8335, 0.2439], ["Ga", 0.8335, 0.1665, 0.2439], ["Ga", 0.3335, 0.3335, 0.7439], ["Ga", 0.6665, 0.6665, 0.7439]]}, "notes_on_the_results": {"doubts": ["In HSE06 the program warned of a possible lower state, with a gap or unpaired spins, though true metals can get that warning too. None was searched for.", "In r²SCAN its bands' parts of the mean Hall coefficient for equal paths nearly cancel, so unequal scattering could change even its sign."]}, "run_times": ["r²SCAN relaxation of the crystal, with a search for lower electronic states, in our DFT code (16 atoms): 217 s on 32 vCPUs (Intel Xeon).", "r²SCAN Fermi sheets at 295 K, with their orbits in a magnetic field, in our DFT code (16 atoms): 255 s on 16 vCPUs (Intel Xeon).", "r²SCAN Fermi sheets at 0 K, with their orbits in a magnetic field, in our DFT code, 2 runs (16 atoms): 74 to 146 s each on 16 vCPUs (Intel Xeon).", "PBEsol Fermi sheets at 295 K, with their orbits in a magnetic field, in our DFT code (16 atoms): 156 s on 16 vCPUs (Intel Xeon).", "LAK Fermi sheets at 295 K, with their orbits in a magnetic field, in our DFT code (16 atoms): 78 s on 16 vCPUs (AMD EPYC).", "HSE06 Fermi sheets at 295 K, with their orbits in a magnetic field, in our DFT code (16 atoms): 110 s on 16 vCPUs (AMD EPYC).", "r²SCAN with spin–orbit coupling Fermi sheets at 295 K, with their orbits in a magnetic field, in our DFT code (16 atoms): 492 s on 16 vCPUs (Intel Xeon).", "r²SCAN with spin–orbit coupling Fermi sheets at 0 K, with their orbits in a magnetic field, in our DFT code (16 atoms): 110 s on 16 vCPUs (AMD EPYC)."]}